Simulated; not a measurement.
{"formula": "MoO3", "space_group": "Pc", "property": "spin–orbit splittings at the band edges", "method": {"name": "r²SCAN with spin–orbit coupling", "program": "dft", "known_error": "In our tests on 11 semiconductors with no atom heavier than tellurium, r²SCAN's split-off energies were typically 5% under the measured ones (in Carrier and Wei, arXiv:cond-mat/0403409), while its gaps are usually too narrow, and its spin splittings have had only one test against measurement (Sakano et al., arXiv:1205.3005)."}, "notes": ["The bands, and so the gap, were made self-consistent with spin–orbit coupling, with no atom moved.", "Coordinates of k are in the reciprocal axes of the conventional cell.", "The remaining notes are on the crystal's structure and ground state.", "The gap in r²SCAN+rVV10 is typically 20 to 30% too narrow, by our tests."], "caution": "The crystal's structure or ground state is in some doubt; see the notes after the results.", "structure": {"cell": {"a": 8.181, "b": 4.887, "c": 5.328, "beta": 108.12}, "sites": [["Mo", "2a", 0, 0.2286, 0], ["Mo", "2a", 0.5009, 0.2693, 0.7111], ["O", "2a", 0.1972, 0.0832, 0.0931], ["O", "2a", 0.3978, 0.507, 0.939], ["O", "2a", 0.5168, 0.0232, 1.016], ["O", "2a", 0.7051, 0.3889, 0.8134], ["O", "2a", 0.8939, 0.0226, 0.1845], ["O", "2a", 1.023, 0.4658, 0.7001]], "relaxed_in": "r²SCAN+rVV10", "starting_structure": "a calculated one from the Materials Project"}, "values": {"r²SCAN_gap_without_the_coupling_eV": 1.46, "r²SCAN_gap_with_the_coupling_eV": 1.46, "valence_top_at": "zone-boundary point k = (0.5, 0, 0)", "conduction_bottom_at": "Γ", "valence_spin_splitting_meV": 0, "valence_spin_splitting_coefficient_α_eV_Å": "under 0.05", "conduction_spin_splitting_meV": 0, "conduction_spin_splitting_coefficient_α_eV_Å": 0.09}, "measured": ["Measured on MoO3 (Pnma): band gap 2.9 eV.", "Measured on MoO3 (Pnma): optical gap 3.05 eV.", "Measured on MoO3 (Pnma): optical gap 3.05 eV (approximate)."], "ground_state": {"method": "r²SCAN+rVV10", "program": "dft", "energy_above_hull_meV_per_atom": 81, "magnetic_order": "none"}, "notes_on_the_results": {"notes": ["Without the coupling, neither edge is a threefold level that lies clear of the other bands, so no split-off energy is given.", "Spins at the valence edge: the band's two branches lie within 1 meV of each other. Near the zone-boundary point k = (0.5, 0, 0) they have no splitting that is linear in k, or one with a coefficient under 0.05 eV Å. The fit gives about 0.007, which is too small to be resolved here.", "Spins at the conduction edge: the band's two branches lie within 1 meV of each other. Near Γ they part by 2αk, with a linear coefficient α of 0.09 eV Å along [0 1 0] and next to nothing across it. The spins keep mostly to one axis, roughly along [3 0 1]. Their component along it makes up 100% of their squared length, with each direction of k weighted by its splitting squared. Rashba's pattern makes up 50% of the spins' squared length, with the same weights.", "The remaining notes are on the crystal's structure and ground state.", "The crystal's relaxation moved far from the starting structure.", "Started from a learned potential's guess instead, DFT relaxes the crystal into another form, with space group Pc and 12.95 Å³ per atom, which is 64 meV per atom lower.", "The crystal lies 81 meV per atom above another structure of this formula, in space group P2_1/c.", "Another structure of this formula, a measured one (COD 9014987) in space group Pnma, lies 57 meV per atom below the crystal."]}, "run_times": {"this_property": ["r²SCAN single point (16 atoms, 48 k-points): 10 s on 4 vCPUs (AMD EPYC).", "r²SCAN single point (16 atoms, 192 k-points): 11 s on 16 vCPUs (AMD EPYC).", "r²SCAN single point with band energies (16 atoms, 48 k-points, bands at 120 k-points): 12 s on 16 vCPUs (AMD EPYC).", "r²SCAN single point with band energies (16 atoms, 48 k-points, bands at 20 k-points): 18 s on 4 vCPUs (AMD EPYC).", "r²SCAN+SOC single point with band energies (16 atoms, 48 k-points, with a search for the band edges over many further k-points): 43 s on 16 vCPUs (AMD EPYC).", "Together these used 19 vCPU-minutes."]}}